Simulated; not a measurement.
{"formula": "Rb4PdP2Se8", "space_group": "P-1", "property": "Bader charges", "method": {"name": "r²SCAN+rVV10, with Bader's analysis of the density", "program": "our DFT code", "known_error": "In our tests on over 100 crystals, our DFT code's and VASP's mean charges of an element differed by 0.01 e in the median, and by about 0.3 e at most, in perchlorates, where our DFT code's match a calculation with all the electrons."}, "notes": ["Sites are numbered by element in the order of the structure's list, and are given only where an element's atoms differ by 0.05 e or more.", "A Bader charge is not an oxidation state: in a salt it's usually smaller, and in an alloy it also counts how the atoms share the space.", "Our own script averages the atoms' charges, and gives any maximum of the density on a bond between two like atoms of a non-metal or metalloid to those atoms.", "The remaining notes are on the crystal's structure and ground state.", "The gap in r²SCAN+rVV10 is typically 20 to 30% too narrow, by our tests."], "values": {"mean_charges_e": {"Rb": 0.82, "Pd": 0.17, "P": 0.54, "Se": -0.56}, "charges_of_unlike_sites_e": {"Se1": -0.46, "Se2": -0.62, "Se3": -0.71, "Se4": -0.47}, "mean_basin_volumes_Å3": {"Rb": 28.8, "Pd": 21.0, "P": 15.3, "Se": 36.9}}, "structure": {"cell": {"a": 6.807, "b": 7.224, "c": 9.6, "alpha": 88.86, "beta": 79.33, "gamma": 85.4}, "sites": [["Rb", "2i", 0.2546, 0.7801, 0.5178], ["Rb", "2i", 0.2904, 0.3265, 0.1383], ["Pd", "1a", 0, 0, 0], ["P", "2i", 0.17, 0.2722, 0.737], ["Se", "2i", 0.1422, 0.8142, 0.18], ["Se", "2i", 0.2199, 0.5368, 0.822], ["Se", "2i", 0.2398, 0.2665, 0.5064], ["Se", "2i", 0.3247, 0.0352, 0.8416]], "relaxed_in": "r²SCAN+rVV10", "starting_structure": "a calculated one from the Open Quantum Materials Database"}, "ground_state": {"method": "r²SCAN+rVV10", "program": "our DFT code", "energy_above_hull_meV_per_atom": 0, "magnetic_order": "none"}, "run_times": {"this_property": ["Our DFT code, r²SCAN+rVV10 single point with Bader charges (15 atoms, 90 k-points): 27 s on 16 vCPUs (Intel Xeon)."]}}